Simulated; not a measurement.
{"material": "ScIr₂ on c-BN(110)", "family": "contacts to nitride semiconductors", "design": {"semiconductor": "c-BN", "face": "(110)", "contact": "ScIr2"}, "name": "ScIr₂ on c-BN(110)", "semiconductor": "c-BN", "semiconductor_face": "(110)", "contact": "ScIr2", "contact_structure": "relaxed from COD 2310175", "contact_space_group": "Fd-3m", "spin": "none, so any magnetic order is left out", "terminating_element": null, "segregated_element": null, "method": "Periodic cells of alternating semiconductor and contact, each with two interfaces and its own orientation of the contact, which takes the strain. The learned potential PET-MAD chose each cell's endings and arrangement. Our DFT code then relaxed all but the semiconductor's middle in r²SCAN (PAW, 480 eV). A barrier joins r²SCAN's Fermi level to the bulk's HSE06 band edges through the electrostatic potential in that middle, with spin–orbit coupling in the valence edge. It and the interface energy are means of the cell's two interfaces. The interface energy is against the bulk semiconductor and the strained contact, whose strain energy is the learned potential's, at the chemical potentials given, which are in the middle of any range that is left free, and against the pure element for any added atoms. That with no reservoir has each cell at the potentials that favour it least, of those that the two crystals allow. A relaxation has settled once its forces are under 0.12 eV/Å and the next step promises under 0.03 eV, or once they are under 0.35 eV/Å and two steps have gained under 0.03 eV.", "check_against_measurements": {"summary": "This method failed its comparison with measurements on such contacts. Against published electron barriers of 13 contacts on GaN and AlN, it was 1.16 eV off (root mean square), though studies of n-type and p-type layers differ by more than that among themselves. Within one study, the difference between two contacts was 1.00 eV off, which is worse than the 0.42 eV of predicting none. AlGaN₂, BN, most compounds and interface energies are unchecked. That comparison came before the search was made to favour stoichiometric faces, and a rerun of most of its cases was still worse than predicting none. The calculated gaps of GaN and AlN are 3.15 and 5.61 eV, against a measured 3.43 (Liu et al., MRS Proceedings) and 6.02 (Physical Review B 82, 075208, 2010). So these values are this method's, and aren't known to be a real contact's.", "properties": {}}, "notes": ["every interface is clean and at 0 K; the search lets the outer 3 to 4 Å of each crystal mix, which for a reactive metal can take up most or all of the contact, as that may be only 11 Å thick", "the search is short and can miss the lowest arrangement, and the barriers have no image lowering or band bending", "the k-mesh is shifted to leave out the zone's centre, so states at a band's very edge aren't sampled; a negative barrier means that the Fermi level lies in the band, and its size is rough", "VASP supplied the band edges' small steps from the k-mesh to the true extrema, and the spin–orbit shift", "in choosing the cells, any more or less N than a stoichiometric face has was priced at whichever end of the semiconductor's range of chemical potentials favours it least"], "electron_barrier_eV": 2.42, "hole_barrier_eV": 3.36, "hse06_band_gap_eV": 5.78, "interface_energy_J_per_m2": 3.61, "interface_energy_with_no_reservoir_J_per_m2": 3.98, "values_are": "means over the cells", "cells_without_a_result": 0, "barrier_standard_error_eV": 0.2, "barrier_standard_error_is": "from these cells' scatter", "chemical_potentials_against_the_elements_eV": {"B": -1.32, "N": -1.32, "Sc": -1.24, "Ir": -0.62}, "cells": [{"contact_face": "(110)", "contact_strains_percent": [-1.8, -1.8], "area_angstrom2": 36.9, "formula": "B60Ir21N60Sc12", "electron_barrier_eV": 2.06, "hole_barrier_eV": 3.72, "interface_energy_J_per_m2": 3.54, "k_mesh": [6, 4, 1], "largest_force_eV_per_angstrom": 0.268, "relaxation_settled": true, "thickest_mixed_layer_angstrom": 0.0, "contact_atoms": 33, "contact_atoms_over_3.6_angstrom_from_the_semiconductors": 26, "structure_from_the_learned_potential": {"lattice_angstrom": [[5.11, 0.0, 0.0], [0.0, 7.227, 0.0], [-2.407, -3.504, 35.089]], "species": ["Sc", "Sc", "Ir", "Ir", "Ir", "Ir", "Sc", "Sc", "Ir", "N", "N", "N", "B", "B", "N", "B", "B", "N", "N", "B", "B", "N", "B", "B", "N", "N", "B", "N", "B", "N", "N", "B", "B", "N", "N", "N", "N", "B", "B", "B", "B", "N", "N", "N", "N", "B", "B", "B", "B", "N", "N", "N", "N", "B", "B", "B", "B", "N", "N", "N", "N", "B", "B", "B", "B", "N", "N", "N", "N", "B", "B", "B", "B", "N", "N", "N", "N", "B", "B", "B", "B", "N", "N", "N", "N", "B", "B", "B", "B", "B", "B", "N", "N", "B", "B", "N", "N", "B", "B", "N", "N", "B", "B", "N", "N", "B", "B", "B", "B", "N", "N", "N", "N", "B", "N", "N", "B", "B", "B", "N", "N", "B", "B", "N", "B", "N", "B", "N", "N", "Ir", "Ir", "Sc", "Sc", "Ir", "Ir", "Ir", "Ir", "Sc", "Sc", "Ir", "Ir", "Ir", "Sc", "Sc", "Ir", "Ir", "Ir", "Ir", "Sc", "Sc", "Ir", "Ir", "Ir"], "cartesian_positions_angstrom": [[4.826, 5.069, -13.201], [2.288, 3.214, -13.016], [1.05, 0.674, -12.928], [3.632, 0.385, -12.555], [4.822, 2.625, -11.709], [1.932, 5.75, -11.682], [2.466, 1.426, -10.358], [3.88, 4.835, -10.343], [1.272, 3.816, -10.154], [3.808, 0.755, -8.395], [1.29, 0.746, -8.366], [3.836, 4.508, -8.259], [2.53, 3.71, -8.246], [0.017, 3.724, -8.209], [1.276, 4.507, -8.18], [5.102, 0.129, -8.097], [2.553, 0.097, -8.038], [-0.002, 2.657, -7.085], [2.556, 2.661, -7.085], [3.83, 1.796, -7.034], [1.279, 1.79, -7.031], [5.104, 6.315, -7.032], [1.277, 5.442, -7.002], [3.84, 5.401, -7.005], [2.564, 6.294, -7.001], [3.832, 0.891, -5.75], [2.562, 3.606, -5.746], [1.282, 0.888, -5.743], [0.001, 3.601, -5.735], [1.275, 4.502, -5.743], [3.84, 4.502, -5.745], [5.112, 0.004, -5.711], [2.559, 0.001, -5.696], [2.554, 2.702, -4.486], [-0.0, 2.704, -4.478], [0.001, 6.31, -4.476], [2.554, 6.305, -4.471], [3.836, 1.808, -4.462], [3.836, 5.407, -4.456], [1.276, 1.809, -4.46], [1.276, 5.408, -4.455], [3.832, 4.517, -3.194], [3.832, 0.903, -3.194], [1.278, 4.517, -3.194], [1.278, 0.903, -3.194], [0.0, 0.0, -3.194], [0.0, 3.613, -3.194], [2.555, 0.0, -3.194], [2.555, 3.613, -3.194], [0.0, 6.323, -1.916], [0.0, 2.71, -1.916], [2.555, 6.323, -1.916], [2.555, 2.71, -1.916], [1.278, 1.807, -1.916], [1.278, 5.42, -1.916], [3.832, 1.807, -1.916], [3.832, 5.42, -1.916], [1.278, 0.903, -0.639], [1.278, 4.517, -0.639], [3.832, 0.903, -0.639], [3.832, 4.517, -0.639], [2.555, 3.613, -0.639], [2.555, 7.227, -0.639], [5.11, 3.613, -0.639], [5.11, 7.227, -0.639], [2.555, 2.71, 0.639], [2.555, 6.323, 0.639], [0.0, 2.71, 0.639], [0.0, 6.323, 0.639], [3.832, 5.42, 0.639], [3.832, 1.807, 0.639], [1.278, 5.42, 0.639], [1.278, 1.807, 0.639], [3.832, 4.517, 1.916], [3.832, 0.903, 1.916], [1.278, 4.517, 1.916], [1.278, 0.903, 1.916], [0.0, 0.0, 1.916], [0.0, 3.613, 1.916], [2.555, 0.0, 1.916], [2.555, 3.613, 1.916], [0.0, 6.323, 3.194], [0.0, 2.71, 3.194], [2.555, 6.323, 3.194], [2.555, 2.71, 3.194], [1.278, 1.807, 3.194], [1.278, 5.42, 3.194], [3.832, 1.807, 3.194], [3.832, 5.42, 3.194], [0.002, 0.0, 4.46], [2.561, -0.004, 4.461], [1.276, 4.512, 4.466], [3.831, 4.514, 4.474], [-0.0, 3.615, 4.462], [2.554, 3.616, 4.462], [3.833, 0.904, 4.478], [1.283, 0.9, 4.48], [3.832, 5.407, 5.742], [1.275, 5.414, 5.721], [-0.005, 6.315, 5.742], [2.556, 6.312, 5.746], [3.832, 1.807, 5.738], [1.282, 1.802, 5.739], [2.554, 2.696, 5.749], [0.004, 2.696, 5.754], [5.108, 0.002, 6.978], [2.564, -0.001, 6.985], [0.0, 3.606, 7.009], [2.551, 3.594, 7.011], [1.28, 4.504, 7.006], [3.826, 4.491, 7.033], [1.282, 0.896, 7.037], [3.834, 0.905, 7.033], [1.283, 5.436, 8.249], [2.562, 6.288, 8.286], [-0.002, 6.298, 8.28], [3.834, 5.407, 8.285], [1.276, 1.799, 8.304], [3.84, 1.8, 8.311], [2.555, 2.633, 8.376], [0.006, 2.641, 8.378], [-0.006, 0.09, 9.348], [2.552, 0.051, 9.373], [1.281, 4.51, 9.402], [0.026, 3.727, 9.477], [3.833, 4.467, 9.489], [2.523, 3.705, 9.51], [3.82, 0.723, 9.708], [1.279, 0.707, 9.709], [1.302, 3.959, 11.401], [3.847, 4.518, 11.579], [2.507, 1.63, 11.675], [5.045, 6.971, 11.878], [2.292, 5.949, 12.89], [4.897, 2.684, 12.971], [3.777, 0.55, 14.082], [1.245, 0.832, 14.083], [2.434, 3.381, 14.257], [4.992, 5.19, 14.296], [2.313, 6.137, 15.504], [4.912, 2.369, 15.572], [1.207, 4.173, 16.874], [4.963, 7.008, 16.85], [2.401, 1.56, 16.848], [3.774, 4.4, 16.759], [4.819, 2.466, 18.185], [2.409, 6.125, 18.136], [3.729, 0.575, 19.656], [2.378, 3.398, 19.395], [4.941, 5.177, 19.468], [1.164, 0.743, 19.436], [2.235, 5.925, 20.767], [4.994, 2.602, 20.807]]}, "structure_relaxed_in_r2scan": {"lattice_angstrom": [[5.11, 0.0, 0.0], [0.0, 7.227, 0.0], [-2.387, -3.665, 35.173]], "species": ["Sc", "Sc", "Ir", "Ir", "Ir", "Ir", "Sc", "Sc", "Ir", "N", "N", "N", "B", "B", "N", "B", "B", "N", "N", "B", "B", "N", "B", "B", "N", "N", "B", "N", "B", "N", "N", "B", "B", "N", "N", "N", "N", "B", "B", "B", "B", "N", "N", "N", "N", "B", "B", "B", "B", "N", "N", "N", "N", "B", "B", "B", "B", "N", "N", "N", "N", "B", "B", "B", "B", "N", "N", "N", "N", "B", "B", "B", "B", "N", "N", "N", "N", "B", "B", "B", "B", "N", "N", "N", "N", "B", "B", "B", "B", "B", "B", "N", "N", "B", "B", "N", "N", "B", "B", "N", "N", "B", "B", "N", "N", "B", "B", "B", "B", "N", "N", "N", "N", "B", "N", "N", "B", "B", "B", "N", "N", "B", "B", "N", "B", "N", "B", "N", "N", "Ir", "Ir", "Sc", "Sc", "Ir", "Ir", "Ir", "Ir", "Sc", "Sc", "Ir", "Ir", "Ir", "Sc", "Sc", "Ir", "Ir", "Ir", "Ir", "Sc", "Sc", "Ir", "Ir", "Ir"], "cartesian_positions_angstrom": [[4.771, 5.191, -13.253], [2.22, 3.299, -13.062], [0.981, 0.705, -13.046], [3.542, 0.533, -12.642], [4.813, 2.669, -11.788], [1.922, 5.784, -11.761], [2.422, 1.479, -10.371], [3.772, 4.77, -10.368], [1.216, 3.776, -10.154], [3.804, 0.797, -8.361], [1.296, 0.784, -8.339], [3.834, 4.528, -8.256], [2.522, 3.725, -8.273], [0.036, 3.728, -8.266], [1.286, 4.547, -8.184], [5.104, 0.152, -8.091], [2.554, 0.106, -8.036], [0.002, 2.679, -7.08], [2.552, 2.685, -7.077], [3.829, 1.825, -7.071], [1.28, 1.817, -7.064], [5.103, 6.333, -7.023], [1.276, 5.456, -7.023], [3.837, 5.408, -7.032], [2.562, 6.311, -6.989], [3.836, 0.914, -5.749], [2.554, 3.609, -5.76], [1.282, 0.909, -5.746], [0.001, 3.605, -5.759], [1.275, 4.512, -5.743], [3.836, 4.506, -5.745], [5.112, 0.016, -5.724], [2.561, 0.015, -5.707], [2.554, 2.708, -4.476], [-0.001, 2.706, -4.475], [-0.0, 6.32, -4.469], [2.555, 6.32, -4.465], [3.832, 1.81, -4.472], [3.833, 5.41, -4.47], [1.276, 1.809, -4.472], [1.277, 5.41, -4.47], [3.832, 4.517, -3.194], [3.832, 0.903, -3.194], [1.278, 4.517, -3.194], [1.278, 0.903, -3.194], [0.0, 0.0, -3.194], [0.0, 3.613, -3.194], [2.555, 0.0, -3.194], [2.555, 3.613, -3.194], [0.0, 6.323, -1.916], [0.0, 2.71, -1.916], [2.555, 6.323, -1.916], [2.555, 2.71, -1.916], [1.278, 1.807, -1.916], [1.278, 5.42, -1.916], [3.832, 1.807, -1.916], [3.832, 5.42, -1.916], [1.278, 0.903, -0.639], [1.278, 4.517, -0.639], [3.832, 0.903, -0.639], [3.832, 4.517, -0.639], [2.555, 3.613, -0.639], [2.555, 7.227, -0.639], [5.11, 3.613, -0.639], [5.11, 7.227, -0.639], [2.555, 2.71, 0.639], [2.555, 6.323, 0.639], [0.0, 2.71, 0.639], [0.0, 6.323, 0.639], [3.832, 5.42, 0.639], [3.832, 1.807, 0.639], [1.278, 5.42, 0.639], [1.278, 1.807, 0.639], [3.832, 4.517, 1.916], [3.832, 0.903, 1.916], [1.278, 4.517, 1.916], [1.278, 0.903, 1.916], [0.0, 0.0, 1.916], [0.0, 3.613, 1.916], [2.555, 0.0, 1.916], [2.555, 3.613, 1.916], [0.0, 6.323, 3.194], [0.0, 2.71, 3.194], [2.555, 6.323, 3.194], [2.555, 2.71, 3.194], [1.278, 1.807, 3.194], [1.278, 5.42, 3.194], [3.832, 1.807, 3.194], [3.832, 5.42, 3.194], [-0.002, 0.003, 4.465], [2.556, 0.005, 4.465], [1.279, 4.519, 4.466], [3.832, 4.52, 4.472], [-0.001, 3.622, 4.464], [2.556, 3.618, 4.47], [3.832, 0.91, 4.475], [1.276, 0.908, 4.474], [3.834, 5.422, 5.744], [1.276, 5.42, 5.737], [-0.001, 6.332, 5.741], [2.556, 6.329, 5.74], [3.83, 1.82, 5.752], [1.278, 1.815, 5.753], [2.553, 2.717, 5.756], [0.0, 2.716, 5.749], [5.103, 0.025, 6.992], [2.558, 0.018, 6.997], [0.001, 3.607, 7.036], [2.555, 3.61, 7.039], [1.277, 4.514, 7.003], [3.836, 4.508, 7.021], [1.279, 0.911, 7.029], [3.827, 0.924, 7.031], [1.278, 5.465, 8.268], [2.564, 6.324, 8.267], [-0.003, 6.338, 8.256], [3.839, 5.435, 8.298], [1.273, 1.809, 8.35], [3.832, 1.82, 8.36], [2.546, 2.674, 8.372], [0.002, 2.676, 8.37], [0.005, 0.117, 9.349], [2.561, 0.069, 9.385], [1.277, 4.568, 9.418], [0.034, 3.749, 9.528], [3.826, 4.511, 9.493], [2.512, 3.754, 9.534], [3.824, 0.772, 9.674], [1.295, 0.761, 9.662], [1.233, 3.93, 11.443], [3.836, 4.459, 11.603], [2.445, 1.64, 11.652], [4.976, 6.94, 11.849], [2.316, 5.942, 12.858], [4.859, 2.605, 13.015], [3.766, 0.499, 14.164], [1.243, 0.768, 14.005], [2.431, 3.338, 14.215], [4.985, 5.138, 14.305], [2.303, 6.066, 15.494], [4.956, 2.304, 15.594], [1.113, 4.186, 16.939], [4.919, 6.957, 16.85], [2.352, 1.508, 16.843], [3.671, 4.248, 16.721], [4.783, 2.426, 18.209], [2.424, 6.084, 18.111], [3.669, 0.557, 19.683], [2.331, 3.352, 19.427], [4.903, 5.129, 19.494], [1.1, 0.627, 19.412], [2.224, 5.884, 20.777], [5.015, 2.534, 20.806]]}}, {"contact_face": "(100)", "contact_strains_percent": [4.2, -1.8], "area_angstrom2": 55.4, "formula": "B96Ir28N96Sc16", "electron_barrier_eV": 2.45, "hole_barrier_eV": 3.33, "interface_energy_J_per_m2": 3.7, "k_mesh": [4, 4, 1], "largest_force_eV_per_angstrom": 0.169, "relaxation_settled": true, "thickest_mixed_layer_angstrom": 0.0, "contact_atoms": 44, "contact_atoms_over_3.6_angstrom_from_the_semiconductors": 32, "structure_from_the_learned_potential": {"lattice_angstrom": [[0.0, 7.227, 0.0], [-7.665, 0.0, 0.0], [-2.01, 0.036, 34.724]], "species": ["Ir", "Ir", "Ir", "Ir", "Sc", "Sc", "Ir", "Ir", "Ir", "Ir", "Sc", "Sc", "N", "N", "N", "B", "B", "N", "N", "N", "B", "B", "B", "B", "B", "N", "N", "N", "N", "N", "B", "B", "B", "B", "N", "B", "N", "N", "N", "B", "N", "N", "B", "N", "B", "B", "B", "B", "B", "B", "N", "N", "N", "B", "B", "N", "N", "B", "B", "N", "N", "N", "B", "B", "N", "N", "N", "B", "B", "B", "N", "B", "N", "N", "N", "N", "N", "N", "B", "B", "B", "B", "B", "B", "N", "N", "N", "N", "N", "N", "B", "B", "B", "B", "B", "B", "N", "N", "N", "N", "N", "N", "B", "B", "B", "B", "B", "B", "N", "N", "N", "N", "N", "N", "B", "B", "B", "B", "B", "B", "N", "N", "N", "N", "N", "N", "B", "B", "B", "B", "B", "B", "N", "N", "N", "N", "N", "N", "B", "B", "B", "B", "B", "B", "B", "N", "B", "N", "B", "N", "B", "B", "B", "N", "N", "N", "N", "B", "N", "B", "B", "N", "B", "B", "N", "B", "N", "N", "B", "B", "B", "B", "N", "N", "B", "N", "N", "B", "N", "N", "B", "N", "B", "B", "B", "B", "N", "N", "N", "N", "N", "B", "B", "B", "B", "B", "N", "N", "N", "N", "B", "B", "N", "N", "Sc", "Sc", "Ir", "Ir", "Ir", "Ir", "Sc", "Sc", "Ir", "Ir", "Ir", "Ir", "Sc", "Sc", "Ir", "Ir", "Ir", "Ir", "Sc", "Sc", "Ir", "Ir", "Ir", "Ir", "Sc", "Sc", "Ir", "Ir", "Ir", "Ir", "Sc", "Sc"], "cartesian_positions_angstrom": [[-4.25, 0.445, -13.865], [-0.622, 4.214, -13.714], [-6.385, 5.911, -13.831], [-2.276, 2.057, -13.385], [-3.427, 4.815, -13.117], [-7.16, 1.315, -13.052], [-6.06, 3.883, -12.226], [-2.545, -0.074, -11.776], [-4.45, 2.012, -11.675], [-0.188, 5.765, -11.514], [-5.211, 6.713, -11.543], [-1.251, 3.351, -11.286], [-2.57, 6.283, -9.619], [-0.011, 2.577, -9.596], [-5.1, 2.639, -9.587], [-1.258, 5.526, -9.53], [-3.809, 1.861, -9.556], [-2.495, 2.644, -9.545], [-0.001, 6.324, -9.478], [-5.118, 6.239, -9.52], [-6.432, 5.514, -9.463], [-6.366, 1.934, -9.381], [-3.822, 5.579, -9.341], [-1.268, 1.913, -9.268], [-5.105, 3.608, -8.35], [-6.395, 4.47, -8.353], [-1.271, 4.49, -8.333], [-3.823, 4.481, -8.341], [-3.828, 0.867, -8.337], [-6.375, 0.884, -8.312], [-2.567, -0.015, -8.306], [-7.656, 0.014, -8.279], [-2.539, 3.601, -8.284], [0.0, 3.61, -8.284], [-1.285, 0.856, -8.279], [-5.105, -0.005, -8.275], [-5.108, 2.71, -7.046], [-7.658, 6.31, -7.016], [-2.556, 6.303, -7.03], [-1.273, 5.408, -7.008], [-2.552, 2.705, -7.009], [0.0, 2.706, -7.02], [-3.831, 1.801, -7.02], [-5.109, 6.312, -7.014], [-6.38, 1.816, -6.996], [-6.384, 5.414, -7.005], [-3.832, 5.421, -6.987], [-1.28, 1.808, -6.959], [-5.109, 3.609, -5.747], [-2.555, -0.01, -5.738], [-6.385, 0.896, -5.75], [-6.393, 4.501, -5.756], [-1.279, 4.503, -5.744], [-7.667, -0.006, -5.73], [-2.559, 3.611, -5.731], [-3.83, 0.892, -5.755], [-3.836, 4.509, -5.749], [-7.67, 3.608, -5.732], [-5.105, -0.008, -5.73], [-1.282, 0.894, -5.735], [-5.11, 2.705, -4.481], [-2.556, 6.315, -4.474], [-3.833, 1.8, -4.464], [-1.28, 5.413, -4.461], [-2.557, 2.705, -4.472], [-7.668, 2.704, -4.472], [-7.668, 6.312, -4.473], [-6.387, 1.803, -4.457], [-6.392, 5.411, -4.464], [-3.834, 5.419, -4.459], [-5.117, 6.312, -4.469], [-1.28, 1.8, -4.452], [-1.278, 4.517, -3.194], [-1.278, 0.903, -3.194], [-6.387, 4.517, -3.194], [-6.387, 0.903, -3.194], [-3.832, 4.517, -3.194], [-3.832, 0.903, -3.194], [0.0, 0.0, -3.194], [0.0, 3.613, -3.194], [-5.11, 0.0, -3.194], [-5.11, 3.613, -3.194], [-2.555, 0.0, -3.194], [-2.555, 3.613, -3.194], [0.0, 6.323, -1.916], [0.0, 2.71, -1.916], [-5.11, 6.323, -1.916], [-5.11, 2.71, -1.916], [-2.555, 6.323, -1.916], [-2.555, 2.71, -1.916], [-6.387, 1.807, -1.916], [-6.387, 5.42, -1.916], [-3.832, 1.807, -1.916], [-3.832, 5.42, -1.916], [-1.278, 1.807, -1.916], [-1.278, 5.42, -1.916], [-6.387, 0.903, -0.639], [-6.387, 4.517, -0.639], [-3.832, 0.903, -0.639], [-3.832, 4.517, -0.639], [-1.278, 0.903, -0.639], [-1.278, 4.517, -0.639], [-5.11, 3.613, -0.639], [-5.11, 7.227, -0.639], [-2.555, 3.613, -0.639], [-2.555, 7.227, -0.639], [0.0, 3.613, -0.639], [0.0, 7.227, -0.639], [-5.11, 2.71, 0.639], [-5.11, 6.323, 0.639], [-2.555, 2.71, 0.639], [-2.555, 6.323, 0.639], [-7.665, 2.71, 0.639], [-7.665, 6.323, 0.639], [-3.832, 5.42, 0.639], [-3.832, 1.807, 0.639], [-1.278, 5.42, 0.639], [-1.278, 1.807, 0.639], [-6.387, 5.42, 0.639], [-6.387, 1.807, 0.639], [-3.832, 4.517, 1.916], [-3.832, 0.903, 1.916], [-1.278, 4.517, 1.916], [-1.278, 0.903, 1.916], [-6.387, 4.517, 1.916], [-6.387, 0.903, 1.916], [-2.555, 0.0, 1.916], [-2.555, 3.613, 1.916], [0.0, 0.0, 1.916], [0.0, 3.613, 1.916], [-5.11, 0.0, 1.916], [-5.11, 3.613, 1.916], [-2.555, 6.323, 3.194], [-2.555, 2.71, 3.194], [0.0, 6.323, 3.194], [0.0, 2.71, 3.194], [-5.11, 6.323, 3.194], [-5.11, 2.71, 3.194], [-1.278, 1.807, 3.194], [-1.278, 5.42, 3.194], [-6.387, 1.807, 3.194], [-6.387, 5.42, 3.194], [-3.832, 1.807, 3.194], [-3.832, 5.42, 3.194], [-7.662, -0.008, 4.468], [-6.388, 0.895, 4.472], [-5.109, -0.004, 4.455], [-3.834, 0.895, 4.468], [-5.111, 3.605, 4.464], [-1.274, 4.514, 4.464], [-7.664, 3.608, 4.464], [-2.554, -0.0, 4.456], [-2.547, 3.61, 4.459], [-6.388, 4.51, 4.478], [-3.831, 4.504, 4.477], [-1.274, 0.894, 4.473], [-5.112, 6.305, 5.731], [-3.831, 1.799, 5.728], [-5.106, 2.699, 5.751], [-1.267, 5.414, 5.73], [-6.383, 1.799, 5.733], [-2.55, 6.315, 5.744], [-6.39, 5.411, 5.74], [-3.83, 5.412, 5.736], [-2.553, 2.697, 5.745], [-1.273, 1.794, 5.744], [-7.66, 6.312, 5.75], [-7.662, 2.693, 5.746], [-5.11, -0.008, 6.955], [-7.663, 3.605, 6.982], [-2.549, -0.004, 7.0], [-2.552, 3.61, 6.987], [-3.831, 0.889, 7.014], [-1.273, 4.5, 7.005], [-5.103, 3.599, 7.017], [-6.383, 0.888, 7.007], [-6.388, 4.489, 7.023], [-7.659, -0.016, 7.017], [-3.827, 4.502, 7.027], [-1.274, 0.886, 7.033], [-1.274, 5.417, 8.263], [-5.111, 6.264, 8.286], [-3.841, 1.793, 8.277], [-6.373, 1.79, 8.284], [-3.825, 5.414, 8.306], [-6.401, 5.4, 8.303], [-2.551, 6.293, 8.324], [-7.654, 2.672, 8.327], [-7.66, 6.282, 8.326], [-2.567, 2.656, 8.333], [-5.105, 2.68, 8.333], [-1.267, 1.795, 8.328], [-5.105, 0.105, 9.263], [-7.661, 3.76, 9.337], [-2.591, 3.706, 9.395], [-2.534, 0.12, 9.406], [-1.298, 4.416, 9.514], [-3.829, 4.486, 9.535], [-6.333, 0.829, 9.54], [-1.268, 0.843, 9.549], [-7.646, 0.046, 9.546], [-5.109, 3.7, 9.564], [-3.849, 0.778, 9.582], [-6.416, 4.477, 9.609], [-5.09, 1.499, 11.307], [-1.524, 4.931, 11.531], [-4.213, 3.957, 11.632], [-0.716, 0.246, 11.6], [-6.484, 5.381, 11.752], [-2.304, 2.115, 12.229], [-3.39, 6.759, 13.148], [-7.29, 3.001, 13.03], [-6.196, 0.248, 13.392], [-2.639, 4.119, 13.87], [-4.478, 2.328, 13.788], [-0.586, 5.988, 13.778], [-5.411, 4.893, 14.505], [-1.544, 1.322, 14.796], [-0.492, 4.012, 15.416], [-4.491, 0.266, 15.485], [-2.334, 5.891, 15.731], [-6.48, 1.963, 15.517], [-7.267, 6.654, 16.439], [-3.541, 3.171, 16.464], [-2.693, 0.602, 17.402], [-6.228, 3.931, 17.215], [-0.746, 2.411, 17.386], [-4.352, 5.779, 17.472], [-5.401, 1.275, 18.233], [-1.634, 4.987, 18.298], [-0.495, 0.45, 19.0], [-4.546, 3.83, 19.244], [-2.48, 2.224, 19.364], [-6.424, 5.735, 19.122], [-7.314, 3.106, 19.942], [-3.516, 6.769, 20.169]]}, "structure_relaxed_in_r2scan": {"lattice_angstrom": [[0.0, 7.227, 0.0], [-7.665, 0.0, 0.0], [-1.949, 0.051, 34.752]], "species": ["Ir", "Ir", "Ir", "Ir", "Sc", "Sc", "Ir", "Ir", "Ir", "Ir", "Sc", "Sc", "N", "N", "N", "B", "B", "N", "N", "N", "B", "B", "B", "B", "B", "N", "N", "N", "N", "N", "B", "B", "B", "B", "N", "B", "N", "N", "N", "B", "N", "N", "B", "N", "B", "B", "B", "B", "B", "B", "N", "N", "N", "B", "B", "N", "N", "B", "B", "N", "N", "N", "B", "B", "N", "N", "N", "B", "B", "B", "N", "B", "N", "N", "N", "N", "N", "N", "B", "B", "B", "B", "B", "B", "N", "N", "N", "N", "N", "N", "B", "B", "B", "B", "B", "B", "N", "N", "N", "N", "N", "N", "B", "B", "B", "B", "B", "B", "N", "N", "N", "N", "N", "N", "B", "B", "B", "B", "B", "B", "N", "N", "N", "N", "N", "N", "B", "B", "B", "B", "B", "B", "N", "N", "N", "N", "N", "N", "B", "B", "B", "B", "B", "B", "B", "N", "B", "N", "B", "N", "B", "B", "B", "N", "N", "N", "N", "B", "N", "B", "B", "N", "B", "B", "N", "B", "N", "N", "B", "B", "B", "B", "N", "N", "B", "N", "N", "B", "N", "N", "B", "N", "B", "B", "B", "B", "N", "N", "N", "N", "N", "B", "B", "B", "B", "B", "N", "N", "N", "N", "B", "B", "N", "N", "Sc", "Sc", "Ir", "Ir", "Ir", "Ir", "Sc", "Sc", "Ir", "Ir", "Ir", "Ir", "Sc", "Sc", "Ir", "Ir", "Ir", "Ir", "Sc", "Sc", "Ir", "Ir", "Ir", "Ir", "Sc", "Sc", "Ir", "Ir", "Ir", "Ir", "Sc", "Sc"], "cartesian_positions_angstrom": [[-4.349, 0.522, -13.898], [-0.705, 4.3, -13.699], [-6.418, 5.925, -13.828], [-2.337, 2.06, -13.448], [-3.495, 4.869, -13.147], [-7.175, 1.367, -13.094], [-6.063, 3.792, -12.329], [-2.562, -0.148, -11.82], [-4.447, 1.968, -11.647], [-0.124, 5.68, -11.459], [-5.235, 6.731, -11.527], [-1.308, 3.379, -11.281], [-2.571, 6.304, -9.592], [-0.024, 2.604, -9.581], [-5.105, 2.682, -9.563], [-1.254, 5.531, -9.546], [-3.818, 1.878, -9.584], [-2.496, 2.669, -9.528], [-0.008, 6.348, -9.463], [-5.122, 6.258, -9.507], [-6.456, 5.513, -9.506], [-6.359, 1.951, -9.431], [-3.825, 5.589, -9.369], [-1.276, 1.93, -9.263], [-5.106, 3.636, -8.365], [-6.403, 4.49, -8.339], [-1.265, 4.509, -8.322], [-3.818, 4.503, -8.332], [-3.827, 0.891, -8.333], [-6.369, 0.908, -8.318], [-2.569, 0.007, -8.328], [-7.654, 0.041, -8.302], [-2.531, 3.623, -8.314], [-0.004, 3.621, -8.316], [-1.282, 0.878, -8.263], [-5.099, 0.01, -8.31], [-5.104, 2.719, -7.035], [-7.657, 6.331, -7.017], [-2.552, 6.318, -7.026], [-1.267, 5.423, -7.031], [-2.553, 2.718, -7.01], [0.003, 2.709, -7.014], [-3.83, 1.811, -7.044], [-5.108, 6.321, -7.014], [-6.373, 1.82, -7.014], [-6.391, 5.42, -7.028], [-3.827, 5.427, -7.005], [-1.283, 1.817, -6.975], [-5.106, 3.614, -5.756], [-2.555, 0.001, -5.748], [-6.382, 0.901, -5.75], [-6.384, 4.516, -5.751], [-1.272, 4.519, -5.748], [-7.66, -0.004, -5.742], [-2.55, 3.615, -5.743], [-3.83, 0.906, -5.756], [-3.828, 4.515, -5.747], [-7.661, 3.616, -5.742], [-5.104, -0.002, -5.743], [-1.274, 0.903, -5.733], [-5.108, 2.711, -4.474], [-2.555, 6.324, -4.471], [-3.831, 1.807, -4.473], [-1.276, 5.422, -4.47], [-2.554, 2.711, -4.467], [-7.66, 2.707, -4.466], [-7.661, 6.321, -4.466], [-6.381, 1.805, -4.471], [-6.384, 5.42, -4.47], [-3.83, 5.419, -4.468], [-5.106, 6.321, -4.467], [-1.276, 1.808, -4.461], [-1.278, 4.517, -3.194], [-1.278, 0.903, -3.194], [-6.387, 4.517, -3.194], [-6.387, 0.903, -3.194], [-3.832, 4.517, -3.194], [-3.832, 0.903, -3.194], [0.0, 0.0, -3.194], [0.0, 3.613, -3.194], [-5.11, 0.0, -3.194], [-5.11, 3.613, -3.194], [-2.555, 0.0, -3.194], [-2.555, 3.613, -3.194], [0.0, 6.323, -1.916], [0.0, 2.71, -1.916], [-5.11, 6.323, -1.916], [-5.11, 2.71, -1.916], [-2.555, 6.323, -1.916], [-2.555, 2.71, -1.916], [-6.387, 1.807, -1.916], [-6.387, 5.42, -1.916], [-3.832, 1.807, -1.916], [-3.832, 5.42, -1.916], [-1.278, 1.807, -1.916], [-1.278, 5.42, -1.916], [-6.387, 0.903, -0.639], [-6.387, 4.517, -0.639], [-3.832, 0.903, -0.639], [-3.832, 4.517, -0.639], [-1.278, 0.903, -0.639], [-1.278, 4.517, -0.639], [-5.11, 3.613, -0.639], [-5.11, 7.227, -0.639], [-2.555, 3.613, -0.639], [-2.555, 7.227, -0.639], [0.0, 3.613, -0.639], [0.0, 7.227, -0.639], [-5.11, 2.71, 0.639], [-5.11, 6.323, 0.639], [-2.555, 2.71, 0.639], [-2.555, 6.323, 0.639], [-7.665, 2.71, 0.639], [-7.665, 6.323, 0.639], [-3.832, 5.42, 0.639], [-3.832, 1.807, 0.639], [-1.278, 5.42, 0.639], [-1.278, 1.807, 0.639], [-6.387, 5.42, 0.639], [-6.387, 1.807, 0.639], [-3.832, 4.517, 1.916], [-3.832, 0.903, 1.916], [-1.278, 4.517, 1.916], [-1.278, 0.903, 1.916], [-6.387, 4.517, 1.916], [-6.387, 0.903, 1.916], [-2.555, 0.0, 1.916], [-2.555, 3.613, 1.916], [0.0, 0.0, 1.916], [0.0, 3.613, 1.916], [-5.11, 0.0, 1.916], [-5.11, 3.613, 1.916], [-2.555, 6.323, 3.194], [-2.555, 2.71, 3.194], [0.0, 6.323, 3.194], [0.0, 2.71, 3.194], [-5.11, 6.323, 3.194], [-5.11, 2.71, 3.194], [-1.278, 1.807, 3.194], [-1.278, 5.42, 3.194], [-6.387, 1.807, 3.194], [-6.387, 5.42, 3.194], [-3.832, 1.807, 3.194], [-3.832, 5.42, 3.194], [-7.665, -0.002, 4.473], [-6.388, 0.903, 4.464], [-5.111, -0.001, 4.464], [-3.832, 0.899, 4.466], [-5.112, 3.618, 4.47], [-1.279, 4.512, 4.465], [-7.664, 3.613, 4.467], [-2.552, 0.001, 4.471], [-2.555, 3.609, 4.471], [-6.392, 4.52, 4.471], [-3.829, 4.514, 4.467], [-1.275, 0.903, 4.472], [-5.108, 6.319, 5.736], [-3.836, 1.805, 5.744], [-5.109, 2.713, 5.747], [-1.279, 5.418, 5.741], [-6.386, 1.806, 5.742], [-2.554, 6.325, 5.75], [-6.39, 5.421, 5.75], [-3.827, 5.416, 5.745], [-2.559, 2.705, 5.751], [-1.277, 1.806, 5.753], [-7.668, 6.323, 5.753], [-7.663, 2.709, 5.743], [-5.115, 0.006, 6.978], [-7.66, 3.621, 7.001], [-2.545, 0.011, 7.028], [-2.566, 3.614, 7.018], [-3.834, 0.902, 7.02], [-1.28, 4.511, 7.009], [-5.104, 3.615, 7.034], [-6.387, 0.906, 7.008], [-6.387, 4.514, 7.027], [-7.67, 0.004, 7.037], [-3.83, 4.522, 7.021], [-1.277, 0.915, 7.03], [-1.277, 5.429, 8.305], [-5.116, 6.293, 8.272], [-3.843, 1.804, 8.326], [-6.366, 1.812, 8.313], [-3.821, 5.458, 8.315], [-6.41, 5.431, 8.326], [-2.537, 6.324, 8.326], [-7.648, 2.701, 8.319], [-7.67, 6.312, 8.324], [-2.578, 2.681, 8.328], [-5.105, 2.7, 8.329], [-1.273, 1.838, 8.348], [-5.101, 0.122, 9.271], [-7.661, 3.778, 9.36], [-2.62, 3.71, 9.452], [-2.498, 0.114, 9.514], [-1.298, 4.434, 9.5], [-3.839, 4.529, 9.489], [-6.331, 0.857, 9.532], [-1.263, 0.904, 9.521], [-7.661, 0.082, 9.554], [-5.1, 3.722, 9.562], [-3.851, 0.799, 9.593], [-6.415, 4.503, 9.588], [-5.132, 1.544, 11.282], [-1.512, 4.928, 11.506], [-4.098, 3.884, 11.537], [-0.816, 0.14, 11.531], [-6.469, 5.326, 11.774], [-2.263, 2.081, 12.327], [-3.359, 6.821, 13.122], [-7.328, 3.077, 13.075], [-6.182, 0.237, 13.429], [-2.63, 4.183, 13.874], [-4.519, 2.428, 13.754], [-0.614, 6.09, 13.805], [-5.411, 4.955, 14.53], [-1.582, 1.396, 14.809], [-0.541, 4.138, 15.485], [-4.515, 0.394, 15.504], [-2.401, 5.952, 15.75], [-6.496, 2.062, 15.467], [-7.294, 6.743, 16.467], [-3.556, 3.24, 16.503], [-2.711, 0.671, 17.411], [-6.251, 3.968, 17.24], [-0.682, 2.379, 17.368], [-4.422, 5.873, 17.439], [-5.438, 1.358, 18.238], [-1.638, 5.043, 18.284], [-0.589, 0.524, 19.076], [-4.568, 3.954, 19.263], [-2.529, 2.364, 19.318], [-6.449, 5.861, 19.094], [-7.339, 3.193, 19.942], [-3.515, 6.844, 20.143]]}}, {"contact_face": "(100)", "contact_strains_percent": [4.2, -1.8], "area_angstrom2": 55.4, "formula": "B82Ir32N82Sc18", "electron_barrier_eV": 2.76, "hole_barrier_eV": 3.03, "interface_energy_J_per_m2": 3.61, "rough_electron_barriers_at_the_semiconductors_upper_and_lower_faces_from_the_field_in_its_middle_eV": [2.93, 2.58], "k_mesh": [6, 4, 1], "largest_force_eV_per_angstrom": 0.267, "relaxation_settled": true, "thickest_mixed_layer_angstrom": 0.0, "contact_atoms": 50, "contact_atoms_over_3.6_angstrom_from_the_semiconductors": 34, "structure_from_the_learned_potential": {"lattice_angstrom": [[5.11, 0.0, 0.0], [0.0, 10.84, 0.0], [-1.441, 3.606, 33.226]], "species": ["Ir", "Ir", "Ir", "Ir", "Sc", "Sc", "Ir", "Ir", "Ir", "Ir", "Sc", "Sc", "B", "N", "B", "B", "N", "N", "N", "N", "B", "B", "B", "N", "N", "N", "N", "N", "B", "B", "B", "N", "B", "B", "B", "N", "N", "B", "B", "N", "N", "N", "B", "N", "B", "B", "B", "N", "N", "N", "N", "B", "B", "N", "N", "B", "B", "B", "N", "N", "N", "N", "N", "N", "B", "B", "B", "B", "B", "B", "N", "N", "N", "N", "N", "N", "B", "B", "B", "B", "B", "B", "N", "N", "N", "N", "N", "N", "B", "B", "B", "B", "B", "B", "N", "N", "N", "N", "N", "N", "B", "B", "B", "B", "B", "B", "N", "N", "N", "N", "N", "N", "B", "B", "B", "B", "B", "B", "N", "N", "N", "N", "N", "N", "B", "B", "B", "B", "B", "B", "B", "N", "B", "B", "B", "N", "N", "N", "N", "B", "B", "N", "B", "N", "N", "N", "B", "B", "B", "B", "N", "N", "N", "B", "B", "B", "N", "N", "N", "B", "B", "B", "N", "N", "B", "N", "B", "N", "B", "B", "B", "N", "B", "N", "N", "N", "Sc", "Ir", "Sc", "Ir", "Ir", "Ir", "Sc", "Sc", "Ir", "Ir", "Ir", "Ir", "Sc", "Sc", "Ir", "Ir", "Ir", "Ir", "Sc", "Sc", "Ir", "Ir", "Ir", "Ir", "Sc", "Sc", "Ir", "Ir", "Ir", "Ir", "Sc", "Sc", "Ir", "Ir", "Ir", "Ir", "Sc", "Sc"], "cartesian_positions_angstrom": [[1.287, 5.291, -12.281], [3.889, 4.806, -12.244], [1.35, 10.667, -11.975], [3.933, 10.264, -11.914], [2.664, 2.226, -11.362], [2.617, 7.934, -11.327], [0.183, 3.489, -10.544], [5.01, 6.561, -10.502], [5.007, 1.023, -10.058], [0.371, 9.161, -10.024], [2.563, 5.171, -9.966], [2.703, 10.468, -9.222], [0.297, 10.639, -8.369], [1.228, 0.92, -8.362], [5.093, 7.264, -8.342], [5.096, 3.687, -8.312], [1.262, 8.104, -8.285], [3.816, 8.128, -8.29], [1.309, 4.454, -8.235], [3.786, 4.456, -8.255], [2.555, 7.408, -8.125], [2.554, 3.74, -7.982], [1.265, 1.738, -7.088], [5.102, 2.673, -7.073], [5.098, 6.292, -7.06], [2.564, 2.618, -7.054], [5.128, 9.916, -7.036], [2.544, 6.32, -7.045], [1.263, 5.435, -7.015], [3.83, 5.427, -7.025], [3.833, 9.045, -7.016], [2.575, 9.88, -7.001], [1.312, 9.025, -6.992], [3.847, 1.958, -6.788], [2.548, 10.798, -5.784], [3.842, 0.88, -5.786], [1.28, 0.88, -5.772], [0.023, -0.019, -5.759], [5.116, 7.214, -5.744], [1.278, 4.504, -5.74], [1.281, 8.108, -5.736], [3.852, 8.112, -5.74], [0.001, 3.63, -5.72], [3.82, 4.508, -5.74], [2.567, 7.236, -5.72], [2.547, 3.632, -5.675], [1.276, 1.793, -4.482], [5.116, 9.933, -4.479], [0.004, 6.312, -4.476], [-0.001, 2.707, -4.483], [2.56, 9.934, -4.473], [3.84, 9.031, -4.463], [1.283, 9.027, -4.46], [2.555, 6.322, -4.477], [2.554, 2.704, -4.471], [1.28, 5.421, -4.448], [3.834, 5.423, -4.456], [3.836, 1.809, -4.445], [3.832, 4.517, -3.194], [3.832, 8.13, -3.194], [3.832, 0.903, -3.194], [1.278, 4.517, -3.194], [1.278, 8.13, -3.194], [1.278, 0.903, -3.194], [0.0, 7.227, -3.194], [0.0, 0.0, -3.194], [0.0, 3.613, -3.194], [2.555, 7.227, -3.194], [2.555, 0.0, -3.194], [2.555, 3.613, -3.194], [0.0, 6.323, -1.916], [0.0, 9.936, -1.916], [0.0, 2.71, -1.916], [2.555, 6.323, -1.916], [2.555, 9.936, -1.916], [2.555, 2.71, -1.916], [1.278, 9.033, -1.916], [1.278, 1.807, -1.916], [1.278, 5.42, -1.916], [3.832, 9.033, -1.916], [3.832, 1.807, -1.916], [3.832, 5.42, -1.916], [1.278, 8.13, -0.639], [1.278, 0.903, -0.639], [1.278, 4.517, -0.639], [3.832, 8.13, -0.639], [3.832, 0.903, -0.639], [3.832, 4.517, -0.639], [2.555, 0.0, -0.639], [2.555, 3.613, -0.639], [2.555, 7.227, -0.639], [5.11, 0.0, -0.639], [5.11, 3.613, -0.639], [5.11, 7.227, -0.639], [2.555, 9.936, 0.639], [2.555, 2.71, 0.639], [2.555, 6.323, 0.639], [0.0, 9.936, 0.639], [0.0, 2.71, 0.639], [0.0, 6.323, 0.639], [3.832, 1.807, 0.639], [3.832, 5.42, 0.639], [3.832, 9.033, 0.639], [1.278, 1.807, 0.639], [1.278, 5.42, 0.639], [1.278, 9.033, 0.639], [3.832, 0.903, 1.916], [3.832, 4.517, 1.916], [3.832, 8.13, 1.916], [1.278, 0.903, 1.916], [1.278, 4.517, 1.916], [1.278, 8.13, 1.916], [0.0, 3.613, 1.916], [0.0, 7.227, 1.916], [0.0, 0.0, 1.916], [2.555, 3.613, 1.916], [2.555, 7.227, 1.916], [2.555, 0.0, 1.916], [0.0, 2.71, 3.194], [0.0, 6.323, 3.194], [0.0, 9.936, 3.194], [2.555, 2.71, 3.194], [2.555, 6.323, 3.194], [2.555, 9.936, 3.194], [1.278, 5.42, 3.194], [1.278, 9.033, 3.194], [1.278, 1.807, 3.194], [3.832, 5.42, 3.194], [3.832, 9.033, 3.194], [3.832, 1.807, 3.194], [0.006, 7.231, 4.45], [1.274, 8.125, 4.468], [2.552, 3.609, 4.463], [0.004, 3.609, 4.466], [2.552, 7.224, 4.457], [3.836, 8.121, 4.466], [1.276, 4.517, 4.479], [1.281, 0.9, 4.469], [3.833, 4.506, 4.476], [2.556, 0.0, 4.462], [5.113, 0.005, 4.464], [3.832, 0.901, 4.468], [3.837, 9.052, 5.697], [2.554, 2.716, 5.735], [5.118, 2.708, 5.747], [2.564, 6.309, 5.733], [1.282, 1.805, 5.722], [3.833, 5.409, 5.739], [3.832, 1.808, 5.732], [1.284, 5.417, 5.738], [2.555, 9.905, 5.733], [-0.0, 9.925, 5.744], [5.1, 6.308, 5.765], [1.273, 9.023, 5.754], [0.022, 7.346, 6.885], [2.546, 7.259, 6.983], [1.276, 0.856, 6.988], [3.82, 0.902, 7.01], [1.274, 8.074, 6.997], [2.569, 3.603, 7.012], [2.545, -0.023, 7.011], [0.007, 3.579, 7.05], [3.856, 4.491, 7.053], [1.273, 4.509, 7.051], [5.097, -0.002, 7.038], [3.84, 8.139, 7.04], [3.799, 9.263, 8.091], [2.586, 6.303, 8.166], [1.336, 5.51, 8.197], [1.338, 1.762, 8.197], [3.809, 5.474, 8.225], [2.556, 2.7, 8.243], [3.812, 1.855, 8.246], [0.022, 2.6, 8.288], [2.586, 9.992, 8.336], [5.0, 9.987, 8.351], [1.248, 8.681, 9.205], [0.056, 5.956, 9.708], [1.231, 3.511, 9.764], [2.424, 0.638, 9.937], [4.92, 0.169, 10.183], [2.639, 6.125, 10.277], [3.821, 8.666, 11.328], [3.741, 3.236, 11.358], [1.059, 1.874, 11.848], [1.096, 7.337, 11.996], [1.37, 10.075, 12.027], [1.271, 4.749, 12.06], [3.725, 0.507, 12.89], [3.825, 6.014, 12.913], [5.049, 8.908, 13.845], [4.972, 3.407, 13.759], [2.488, 8.471, 13.852], [2.394, 3.007, 13.764], [1.191, 0.524, 14.747], [1.223, 5.928, 14.776], [3.894, 7.26, 15.654], [3.812, 1.817, 15.534], [3.643, 9.964, 15.743], [3.61, 4.543, 15.59], [1.197, 8.647, 16.514], [1.181, 3.207, 16.518], [2.472, 6.066, 17.446], [2.507, 0.844, 17.508], [5.028, 5.591, 17.449], [5.063, 0.478, 17.435], [3.736, 8.658, 18.328], [3.735, 3.225, 18.483], [1.308, 4.562, 19.362], [1.325, 9.98, 19.152], [1.036, 7.292, 19.176], [1.082, 1.87, 19.414], [3.773, 5.914, 20.096], [3.719, 0.549, 20.138]]}, "structure_relaxed_in_r2scan": {"lattice_angstrom": [[5.11, 0.0, 0.0], [0.0, 10.84, 0.0], [-1.482, 3.711, 33.243]], "species": ["Ir", "Ir", "Ir", "Ir", "Sc", "Sc", "Ir", "Ir", "Ir", "Ir", "Sc", "Sc", "B", "N", "B", "B", "N", "N", "N", "N", "B", "B", "B", "N", "N", "N", "N", "N", "B", "B", "B", "N", "B", "B", "B", "N", "N", "B", "B", "N", "N", "N", "B", "N", "B", "B", "B", "N", "N", "N", "N", "B", "B", "N", "N", "B", "B", "B", "N", "N", "N", "N", "N", "N", "B", "B", "B", "B", "B", "B", "N", "N", "N", "N", "N", "N", "B", "B", "B", "B", "B", "B", "N", "N", "N", "N", "N", "N", "B", "B", "B", "B", "B", "B", "N", "N", "N", "N", "N", "N", "B", "B", "B", "B", "B", "B", "N", "N", "N", "N", "N", "N", "B", "B", "B", "B", "B", "B", "N", "N", "N", "N", "N", "N", "B", "B", "B", "B", "B", "B", "B", "N", "B", "B", "B", "N", "N", "N", "N", "B", "B", "N", "B", "N", "N", "N", "B", "B", "B", "B", "N", "N", "N", "B", "B", "B", "N", "N", "N", "B", "B", "B", "N", "N", "B", "N", "B", "N", "B", "B", "B", "N", "B", "N", "N", "N", "Sc", "Ir", "Sc", "Ir", "Ir", "Ir", "Sc", "Sc", "Ir", "Ir", "Ir", "Ir", "Sc", "Sc", "Ir", "Ir", "Ir", "Ir", "Sc", "Sc", "Ir", "Ir", "Ir", "Ir", "Sc", "Sc", "Ir", "Ir", "Ir", "Ir", "Sc", "Sc", "Ir", "Ir", "Ir", "Ir", "Sc", "Sc"], "cartesian_positions_angstrom": [[1.271, 5.102, -12.279], [3.869, 4.89, -12.23], [1.32, 10.62, -11.982], [3.904, 10.234, -11.922], [2.6, 2.155, -11.364], [2.659, 7.873, -11.295], [0.05, 3.429, -10.543], [5.105, 6.545, -10.507], [4.927, 0.972, -10.089], [0.386, 9.124, -10.039], [2.529, 5.134, -9.947], [2.695, 10.422, -9.199], [0.28, 10.678, -8.379], [1.261, 0.905, -8.343], [5.073, 7.294, -8.383], [5.094, 3.648, -8.354], [1.248, 8.141, -8.268], [3.789, 8.17, -8.286], [1.311, 4.43, -8.23], [3.781, 4.442, -8.24], [2.539, 7.414, -8.192], [2.554, 3.729, -7.966], [1.262, 1.726, -7.086], [5.104, 2.663, -7.065], [5.097, 6.302, -7.078], [2.56, 2.623, -7.023], [5.109, 9.944, -7.034], [2.543, 6.332, -7.067], [1.262, 5.439, -7.06], [3.829, 5.44, -7.056], [3.818, 9.057, -7.027], [2.571, 9.904, -6.986], [1.297, 9.054, -7.015], [3.851, 1.934, -6.825], [2.54, 10.813, -5.785], [3.831, 0.898, -5.773], [1.271, 0.89, -5.753], [0.008, -0.004, -5.769], [5.106, 7.221, -5.769], [1.273, 4.518, -5.738], [1.272, 8.121, -5.74], [3.844, 8.122, -5.738], [0.002, 3.625, -5.743], [3.826, 4.518, -5.733], [2.559, 7.242, -5.747], [2.546, 3.638, -5.685], [1.277, 1.791, -4.48], [5.11, 9.94, -4.477], [0.003, 6.317, -4.473], [0.001, 2.705, -4.476], [2.564, 9.937, -4.463], [3.838, 9.028, -4.473], [1.281, 9.034, -4.472], [2.556, 6.322, -4.476], [2.557, 2.702, -4.464], [1.276, 5.427, -4.463], [3.837, 5.428, -4.465], [3.838, 1.806, -4.452], [3.832, 4.517, -3.194], [3.832, 8.13, -3.194], [3.832, 0.903, -3.194], [1.278, 4.517, -3.194], [1.278, 8.13, -3.194], [1.278, 0.903, -3.194], [0.0, 7.227, -3.194], [0.0, 0.0, -3.194], [0.0, 3.613, -3.194], [2.555, 7.227, -3.194], [2.555, 0.0, -3.194], [2.555, 3.613, -3.194], [0.0, 6.323, -1.916], [0.0, 9.936, -1.916], [0.0, 2.71, -1.916], [2.555, 6.323, -1.916], [2.555, 9.936, -1.916], [2.555, 2.71, -1.916], [1.278, 9.033, -1.916], [1.278, 1.807, -1.916], [1.278, 5.42, -1.916], [3.832, 9.033, -1.916], [3.832, 1.807, -1.916], [3.832, 5.42, -1.916], [1.278, 8.13, -0.639], [1.278, 0.903, -0.639], [1.278, 4.517, -0.639], [3.832, 8.13, -0.639], [3.832, 0.903, -0.639], [3.832, 4.517, -0.639], [2.555, 0.0, -0.639], [2.555, 3.613, -0.639], [2.555, 7.227, -0.639], [5.11, 0.0, -0.639], [5.11, 3.613, -0.639], [5.11, 7.227, -0.639], [2.555, 9.936, 0.639], [2.555, 2.71, 0.639], [2.555, 6.323, 0.639], [0.0, 9.936, 0.639], [0.0, 2.71, 0.639], [0.0, 6.323, 0.639], [3.832, 1.807, 0.639], [3.832, 5.42, 0.639], [3.832, 9.033, 0.639], [1.278, 1.807, 0.639], [1.278, 5.42, 0.639], [1.278, 9.033, 0.639], [3.832, 0.903, 1.916], [3.832, 4.517, 1.916], [3.832, 8.13, 1.916], [1.278, 0.903, 1.916], [1.278, 4.517, 1.916], [1.278, 8.13, 1.916], [0.0, 3.613, 1.916], [0.0, 7.227, 1.916], [0.0, 0.0, 1.916], [2.555, 3.613, 1.916], [2.555, 7.227, 1.916], [2.555, 0.0, 1.916], [0.0, 2.71, 3.194], [0.0, 6.323, 3.194], [0.0, 9.936, 3.194], [2.555, 2.71, 3.194], [2.555, 6.323, 3.194], [2.555, 9.936, 3.194], [1.278, 5.42, 3.194], [1.278, 9.033, 3.194], [1.278, 1.807, 3.194], [3.832, 5.42, 3.194], [3.832, 9.033, 3.194], [3.832, 1.807, 3.194], [0.009, 7.231, 4.464], [1.284, 8.125, 4.465], [2.553, 3.604, 4.478], [-0.002, 3.604, 4.48], [2.558, 7.215, 4.468], [3.836, 8.123, 4.464], [1.273, 4.513, 4.47], [1.281, 0.9, 4.465], [3.833, 4.508, 4.472], [2.556, -0.002, 4.476], [5.115, -0.001, 4.476], [3.836, 0.897, 4.464], [3.836, 9.053, 5.712], [2.554, 2.712, 5.749], [5.116, 2.704, 5.753], [2.566, 6.309, 5.734], [1.278, 1.797, 5.745], [3.834, 5.41, 5.748], [3.831, 1.801, 5.749], [1.281, 5.422, 5.737], [2.561, 9.927, 5.748], [0.006, 9.927, 5.746], [5.098, 6.316, 5.769], [1.284, 9.027, 5.774], [0.015, 7.324, 6.943], [2.544, 7.272, 6.994], [1.274, 0.865, 7.016], [3.822, 0.902, 7.015], [1.267, 8.079, 6.993], [2.57, 3.616, 7.04], [2.54, -0.008, 7.042], [0.004, 3.588, 7.063], [3.855, 4.509, 7.066], [1.274, 4.524, 7.05], [5.099, 0.002, 7.041], [3.83, 8.161, 7.033], [3.789, 9.281, 8.082], [2.59, 6.325, 8.174], [1.329, 5.548, 8.185], [1.33, 1.76, 8.229], [3.818, 5.498, 8.244], [2.567, 2.694, 8.254], [3.826, 1.83, 8.287], [0.018, 2.625, 8.299], [2.58, 9.991, 8.347], [4.992, 9.993, 8.336], [1.24, 8.701, 9.177], [0.075, 6.053, 9.676], [1.244, 3.54, 9.751], [2.4, 0.706, 10.02], [4.92, 0.256, 10.11], [2.662, 6.18, 10.31], [3.798, 8.756, 11.33], [3.724, 3.317, 11.367], [1.06, 1.957, 11.883], [1.066, 7.405, 12.01], [1.32, 10.159, 12.022], [1.205, 4.806, 12.045], [3.698, 0.606, 12.875], [3.789, 6.103, 12.918], [4.997, 8.979, 13.838], [4.915, 3.478, 13.769], [2.451, 8.564, 13.837], [2.343, 3.12, 13.796], [1.143, 0.608, 14.763], [1.177, 6.019, 14.79], [3.844, 7.344, 15.669], [3.742, 1.916, 15.569], [3.606, 10.052, 15.736], [3.598, 4.635, 15.59], [1.157, 8.727, 16.499], [1.112, 3.278, 16.546], [2.4, 6.106, 17.415], [2.419, 0.878, 17.506], [4.943, 5.692, 17.504], [4.977, 0.561, 17.452], [3.69, 8.714, 18.324], [3.667, 3.268, 18.528], [1.249, 4.638, 19.379], [1.214, 10.047, 19.172], [1.05, 7.359, 19.176], [1.034, 1.918, 19.441], [3.689, 5.972, 20.086], [3.69, 0.554, 20.149]]}}], "notes_on_the_results": {"notes": ["the search could add or remove atoms at the chemical potentials given, as if from a reservoir, and the interface energy includes what that gained; had the two crystals been their only source, with pure elements left over, the same cells would give 3.98 J/m², or less if those elements reacted in turn"]}, "run_times": ["structure search with the learned potential PET-MAD, 3 runs (153 to 236 atoms): 879 to 896 s each on 16 vCPUs (AMD EPYC, Intel Xeon).", "r²SCAN relaxation in our DFT code, 3 runs (153 to 236 atoms): 392 to 1,023 s each on 16 vCPUs (Intel Xeon).", "r²SCAN single point in our DFT code (153 atoms): 1,199 s on 16 vCPUs (Intel Xeon).", "r²SCAN single point in our DFT code, 2 runs (214 to 236 atoms): 235 to 471 s each on 16 vCPUs (Intel Xeon)."]}